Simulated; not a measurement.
{"formula": "SnHPO3", "space_group": "Cc", "property": "phonon spectrum", "method": {"name": "harmonic phonons by finite displacements in r²SCAN+rVV10", "program": "Our DFT code for the forces and phonopy 4.13 for the dynamical matrices, with our own scripts for the force constants, their interpolation and the sums", "known_error": "In our tests of r²SCAN on insulators without moments, the highest optical frequency at Γ, without any longitudinal shift, was typically 1.3% from the measured one (91 crystals) and the entropy at 298 K 1.2% (62), with nine in ten within about 6 and 4%, but one soft polar mode was 30% too low. Those tests had phonopy's usual interpolation, and not this one, which hasn't been tested against measurement. It's least sure for the softest sound waves, which it can make too stiff or too soft, and so for the displacements, above all in layers, chains or molecules."}, "notes": ["The force constants are from frozen waves at 6 distinct wavevectors, on a superlattice that is at least 9 Å across. One further wave was calculated apart, and the interpolation doesn't use it.", "The LO–TO splitting is from Born charges and ε∞ found by perturbation theory in our DFT code with r²SCAN.", "The optical frequencies at Γ are without the shift of the longitudinal modes.", "The sums over the modes are given whether or not the crystal survives to each temperature, and leave out anharmonicity and thermal expansion.", "An instability between the calculated wavevectors could be missed, as could a weak one to a uniform strain.", "The Debye temperature is that of a Debye spectrum with the same mean frequency, and can lie far from the usual one, which rests on the sound waves.", "Wavevectors q are in the reciprocal axes of the conventional cell. After ≡ comes the shortest equivalent one.", "The values leave out spin–orbit coupling.", "The remaining notes are on the crystal's structure and ground state.", "The gap in r²SCAN+rVV10 is typically 20 to 30% too narrow, by our tests."], "caution": "Some of these results are doubtful; see the notes after them.", "values": {"has_imaginary_modes": false, "highest_frequency_cm-1": 2455, "optical_frequencies_at_gamma_cm-1": [76, 81, 100, 136, 147, 151, 164, 181, 190, 242, 243, 258, 291, 307, 344, 452, 457, 490, 498, 542, 549, 976, 987, 998, 998, 1019, 1029, 1031, 1031, 1079, 1088, 2447, 2451], "highest_longitudinal_frequency_at_gamma_cm-1": 2455, "frequencies_at_zone_boundary_cm-1": {"q = (1/2, 1/2, 0)": [37, 51, 68, 74, 90, 93, 139, 140, 158, 162, 179, 192, 255, 262, 271, 288, 328, 332, 452, 453, 496, 498, 546, 558, 979, 996, 998, 1006, 1022, 1028, 1034, 1049, 1089, 1127, 2448, 2454], "q = (1, 0, 0) ≡ (0, 1, 0)": [42, 50, 59, 68, 74, 95, 144, 149, 158, 169, 176, 179, 242, 242, 277, 296, 314, 354, 454, 455, 488, 504, 547, 568, 981, 986, 996, 1005, 1018, 1026, 1032, 1046, 1082, 1135, 2448, 2452], "q = (1, 0, 1/2)": [52, 52, 67, 67, 98, 98, 139, 139, 172, 172, 191, 191, 237, 237, 287, 287, 322, 322, 442, 442, 501, 501, 550, 550, 980, 980, 1004, 1004, 1027, 1027, 1049, 1049, 1104, 1104, 2448, 2448], "q = (1/2, 1/2, 1/2)": [53, 59, 68, 86, 94, 98, 127, 135, 169, 174, 194, 208, 236, 261, 264, 296, 314, 322, 445, 448, 492, 507, 544, 552, 980, 986, 1003, 1006, 1027, 1029, 1041, 1067, 1088, 1124, 2449, 2449], "q = (0, 0, 1/2)": [57, 57, 67, 67, 98, 98, 128, 128, 174, 174, 195, 195, 230, 230, 285, 285, 324, 324, 445, 445, 500, 500, 550, 550, 980, 980, 1005, 1005, 1030, 1030, 1055, 1055, 1093, 1093, 2448, 2448]}, "dispersion_cm-1": {"(ζ, 0, 0)": {"ζ = 0": [0, 0, 0, 81, 87, 100, 142, 148, 151, 164, 188, 190, 243, 258, 267, 294, 318, 344, 452, 457, 498, 509, 542, 560, 976, 998, 998, 1001, 1020, 1029, 1031, 1053, 1088, 1127, 2447, 2455], "ζ = 1/2*": [46, 56, 59, 74, 89, 93, 140, 141, 159, 162, 185, 187, 256, 261, 275, 283, 329, 331, 452, 452, 493, 501, 544, 558, 981, 994, 1001, 1004, 1023, 1026, 1035, 1049, 1093, 1123, 2448, 2454], "ζ = 1": [42, 50, 59, 68, 74, 95, 144, 149, 158, 169, 176, 179, 242, 242, 277, 296, 314, 354, 454, 455, 488, 504, 547, 568, 981, 986, 996, 1005, 1018, 1026, 1032, 1046, 1082, 1135, 2448, 2452]}, "(0, ζ, 0)": {"ζ = 0": [0, 0, 0, 76, 87, 102, 136, 147, 163, 179, 181, 192, 242, 244, 279, 291, 307, 346, 452, 458, 490, 502, 549, 567, 983, 987, 998, 1002, 1019, 1030, 1031, 1041, 1079, 1136, 2450, 2451], "ζ = 1/2*": [30, 32, 40, 74, 81, 99, 139, 149, 161, 174, 178, 186, 242, 243, 277, 294, 310, 350, 453, 456, 489, 503, 548, 568, 981, 987, 996, 1004, 1019, 1026, 1033, 1043, 1081, 1135, 2449, 2452], "ζ = 1": [42, 50, 59, 68, 74, 95, 144, 149, 158, 169, 176, 179, 242, 242, 277, 296, 314, 354, 454, 455, 488, 504, 547, 568, 981, 986, 996, 1005, 1018, 1026, 1032, 1046, 1082, 1135, 2448, 2452]}, "(0, 0, ζ)": {"ζ = 0": [0, 0, 0, 81, 86, 100, 137, 151, 153, 164, 190, 206, 243, 246, 258, 307, 314, 344, 457, 459, 492, 498, 542, 559, 976, 987, 998, 1006, 1026, 1029, 1031, 1078, 1088, 1108, 2447, 2454], "ζ = 1/4*": [39, 40, 67, 75, 87, 99, 126, 142, 163, 167, 196, 200, 237, 246, 268, 299, 318, 331, 451, 451, 493, 502, 546, 555, 980, 985, 1002, 1007, 1030, 1030, 1035, 1072, 1090, 1101, 2447, 2452], "ζ = 1/2": [57, 57, 67, 67, 98, 98, 128, 128, 174, 174, 195, 195, 230, 230, 285, 285, 324, 324, 445, 445, 500, 500, 550, 550, 980, 980, 1005, 1005, 1030, 1030, 1055, 1055, 1093, 1093, 2448, 2448]}}, "density_of_states": {"bin_width_cm-1": 200, "percent_of_modes": [33, 17, 17, 0, 6, 22, 0, 0, 0, 0, 0, 0, 6]}, "mean_frequency_cm-1": 593, "mean_frequency_by_element_cm-1": {"Sn": 119, "H": 1435, "P": 580, "O": 475}, "debye_temperature_of_the_mean_frequency_K": 1138, "widest_gap_cm-1": 1294, "branch_groups": [{"branches": 6, "range_cm-1": [0, 103], "kinetic_energy_percent": {"Sn": 71, "O": 19}}, {"branches": 6, "range_cm-1": [120, 208], "kinetic_energy_percent": {"O": 70, "P": 16, "Sn": 12}}, {"branches": 6, "range_cm-1": [227, 354], "kinetic_energy_percent": {"O": 65, "P": 17, "Sn": 15}}, {"branches": 2, "range_cm-1": [442, 460], "kinetic_energy_percent": {"O": 79, "P": 17}}, {"branches": 2, "range_cm-1": [488, 510], "kinetic_energy_percent": {"O": 83, "P": 12}}, {"branches": 2, "range_cm-1": [542, 568], "kinetic_energy_percent": {"O": 61, "P": 37}}, {"branches": 4, "range_cm-1": [975, 1009], "kinetic_energy_percent": {"O": 44, "H": 43, "P": 13}}, {"branches": 6, "range_cm-1": [1018, 1153], "kinetic_energy_percent": {"O": 42, "H": 32, "P": 26}}, {"branches": 2, "range_cm-1": [2447, 2455], "kinetic_energy_percent": {"H": 97}}], "zero_point_energy_meV_per_atom": 110.3, "vibrational_free_energy_meV_per_atom": {"50 K": 110, "100 K": 108, "200 K": 97, "298 K": 81, "600 K": 0, "1000 K": -155}, "vibrational_entropy_J_per_K_mol_atoms": {"50 K": 2.4, "100 K": 6.4, "200 K": 13.4, "298 K": 19.0, "600 K": 31.6, "1000 K": 42.6}, "isochoric_heat_capacity_J_per_K_mol_atoms": {"50 K": 3.9, "100 K": 7.9, "200 K": 12.5, "298 K": 15.4, "600 K": 20.3, "1000 K": 22.7}, "isochoric_specific_heat_at_298_K_J_per_g_K": 0.466, "mean_on_site_force_constant_N_per_m": {"Sn": 162, "H": 153, "P": 943, "O": 323}, "rms_displacement_along_one_axis_at_298_K_Å": {"Sn": 0.114, "H": 0.177, "P": 0.1, "O": 0.123}, "rms_displacement_along_one_axis_at_0_K_Å": {"Sn": 0.042, "H": 0.132, "P": 0.046, "O": 0.064}, "rms_displacement_by_axis_at_298_K_Å": {"Sn": {"a": 0.106, "b": 0.121, "c": 0.11}, "H": {"a": 0.181, "b": 0.173, "c": 0.189}, "P": {"a": 0.097, "b": 0.104, "c": 0.09}, "O": {"a": 0.121, "b": 0.126, "c": 0.111}}}, "structure": {"cell": {"a": 7.053, "b": 12.112, "c": 4.649, "beta": 122.48}, "sites": [["Sn", "4a", 0, 0.1333, 0], ["H", "4a", 0.055, 0.44, 0.5662], ["P", "4a", 0.3983, 0.1381, 0.8413], ["O", "4a", 0.0363, 0.2803, 0.2772], ["O", "4a", 0.2231, 0.0745, 0.5239], ["O", "4a", 0.2953, 0.1937, 0.0248]], "relaxed_in": "r²SCAN+rVV10", "starting_structure": "a measured one from the Crystallography Open Database"}, "ground_state": {"method": "r²SCAN+rVV10", "program": "our DFT code", "energy_above_hull_meV_per_atom": 6, "magnetic_order": "none"}, "repeats": [{"of": "harmonic phonons", "report": ["VASP repeated the harmonic phonons with r²SCAN+rVV10, on our DFT code's structure, at all its wavevectors. The Born charges and ε∞ are our DFT code's. One more wave is our DFT code's and wasn't repeated, at q = (1/8, 1/8, −1/8). Here q is in the reciprocal axes of the conventional cell. After ≡ comes the shortest equivalent wavevector.", "Stability of the harmonic phonons in r²SCAN+rVV10: no mode is imaginary at the wavevectors that were calculated. A weak instability to a uniform strain can be missed.", "At Γ the optical modes are at 77, 82, 99, 136, 147, 151, 164, 181, 190, 243, 244, 259, 292, 309, 345, 453, 458, 492, 500, 544, 551, 974, 985, 999, 999, 1019, 1030, 1031, 1031, 1078, 1086, 2442 and 2446 cm⁻¹. That is without the field of a longitudinal wave, with which the highest is 2451 cm⁻¹. No mode elsewhere is higher.", "On the zone's boundary, where a wave doubles the cell, the lowest mode at each point is 37 cm⁻¹ at q = (1/2, 1/2, 0), 42 cm⁻¹ at q = (1, 0, 0) ≡ (0, 1, 0), 52 cm⁻¹ at q = (1, 0, 1/2), 54 cm⁻¹ at q = (1/2, 1/2, 1/2) and 57 cm⁻¹ at q = (0, 0, 1/2). The softest has 67% of its kinetic energy on Sn, 21% on O and 12% on P.", "For this check both codes moved the atoms by about 0.025 Å, and not the first run's 0.003, so our test by energy that the electrons kept their state is looser. VASP's energy at rest isn't tested, since the codes' energies can't be compared. An instability that VASP would find at a wavevector that it didn't repeat can be missed.", "VASP repeated the forces on our DFT code's structure."], "run_times": {"this_calculation": ["Our DFT code, r²SCAN+rVV10 single point, 36 runs (12 atoms, 72 k-points): 10 to 17 s each on 4 vCPUs (AMD EPYC), summing to 8.6 min.", "Our DFT code, r²SCAN+rVV10 single point, 126 runs (24 atoms, 36 k-points): 4 to 16 s each on 16 vCPUs, summing to 20 min.", "phonopy, phonon spectrum and thermal properties from given force constants (12 atoms): 6 s on 4 vCPUs (AMD EPYC)."]}}], "notes_on_the_results": {"notes": ["For the interpolation, each force constant, apart from the dipoles' part, which is summed by Ewald's method, is shared among its pair's periodic images, with weights that fall as the seventh power of their distance, and the shares are then adjusted to meet Born and Huang's conditions of rotational invariance and zero stress. That leaves the modes at the superlattice's own wavevectors as they were calculated.", "Calculated apart, the lowest mode is 21 cm⁻¹ at q = (1/8, 1/8, −1/8), where the interpolation gives 22.", "The zone's boundary is listed only where a wave doubles the cell. The softest mode there has 67% of its kinetic energy on Sn, 21% on O and 11% on P.", "The displacements are rough, since they rest on long waves that slide layers, chains or molecules past one another.", "The dispersion's lines are in the reciprocal axes of the conventional cell, and run from Γ up to the wave that doubles the primitive cell. A point with * is interpolated, which is least sure for the lowest branches, and can make a real mode imaginary, or an imaginary one real. At ζ = 0 the longitudinal modes have their shift for that direction. On a superlattice under 10 Å across, a low mode with * can be off by half or more, as one was in our test of HfVGe."]}, "run_times": {"this_property": ["Our DFT code, r²SCAN+rVV10 single point, 38 runs (12 atoms): from 11 s (72 k-points) to 25 s (128 k-points) on 4 vCPUs (AMD EPYC), summing to 9.3 min.", "Our DFT code, r²SCAN+rVV10 single point, 162 runs: from 6 s (24 atoms, 36 k-points) to 80 s (96 atoms, 16 k-points) on 16 vCPUs (AMD EPYC), summing to 48 min.", "Our DFT code, r²SCAN DFPT permittivity and Born charges with their ground state (12 atoms, 60 k-points, further k-points of its own for the field's response): 12 s on 16 vCPUs (AMD EPYC).", "phonopy, phonon spectrum and thermal properties from given force constants (12 atoms): 6 s on 4 vCPUs (AMD EPYC).", "phonopy, phonon spectrum and thermal properties from given force constants (12 atoms): 45 s on 1 vCPU (Intel Xeon).", "phonopy, phonon density of states from given force constants (12 atoms): 19 s on 1 vCPU (Intel Xeon).", "phonopy, phonon dispersion from given force constants (12 atoms): 1 s on 1 vCPU (Intel Xeon).", "Together these used 14 vCPU-hours."]}}